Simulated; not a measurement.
{"formula": "SrWO4", "space_group": "I4_1/a", "property": "the optical frequencies, with the atoms that move in each", "method": {"name": "lattice dynamics at Γ, starting from the crystal as relaxed in B3LYP", "program": "our DFT code", "run_in": "B3LYP", "as_run": ["Our DFT code calculated the vibrations at Γ by perturbation theory in B3LYP, for the relaxed crystal. The force constants come from a coarser k-mesh than usual, and are corrected by the change that r²SCAN shows between the two."], "in_general": "The harmonic frequencies at the zone centre of the primitive cell are calculated in the ground state's own method and magnetic order, for a metal or an insulator. They leave out the longitudinal shift, anharmonicity and the rest of the zone, so they can't show that a crystal is stable. Against 15 or more crystals' measurements, r²SCAN's and HSE06's highest frequency was typically 2 or 3% off, more if soft. Our DFT code gives the force constants, or VASP the forces on displaced atoms, from which our own scripts take them. The scripts impose the crystal's symmetry and the acoustic sum rule, and find the modes."}, "notes": ["Our DFT code calculated the vibrations at Γ by perturbation theory in B3LYP, for the relaxed crystal. The force constants come from a coarser k-mesh than usual, and are corrected by the change that r²SCAN shows between the two."], "values": {"lowest_optical_vibration_at_Γ_in_cm⁻¹": 80, "highest_vibration_at_Γ_without_the_longitudinal_shift_in_cm⁻¹": 933}, "structure": {"origin_choice": 2, "cell": {"a": 5.498, "c": 12.133}, "sites": [["Sr", "4a", 0, 0.25, 0.125], ["W", "4b", 0, 0.25, 0.625], ["O", "16f", 0.1359, 0.0149, 0.7062]], "relaxed_in": "B3LYP", "starting_structure": "a calculated one from the Materials Project"}, "notes_on_the_results": {"notes": ["Optical vibrations at Γ in cm⁻¹, each with the element that has the largest share of its kinetic energy: 80 (79% W), 99 (×2, 68% W), 123 (×2, 86% Sr), 127 (72% Sr), 132 (×2, 69% Sr), 143 (×2, 89% O), 148 (93% Sr), 184 (100% O), 223 (×2, 95% O), 242 (100% O), 257 (89% O), 300 (×2, 88% O), 325 (99% O), 330 (100% O), 375 (×2, 94% O), 375 (96% O), 402 (100% O), 402 (98% O), 793 (90% O), 794 (×2, 88% O), 801 (×2, 87% O), 836 (87% O), 932 (100% O), 933 (100% O). In a polar crystal these are the transverse frequencies.", "Each element's frequency in cm⁻¹, if one of its atoms moved in every primitive cell, all in step, with the other atoms held, as a root mean square over sites and directions: Sr 124, W 304 and O 522. The root mean square of all the frequencies at Γ, with the three acoustic ones as zero, is 447 cm⁻¹."]}, "run_times": {"this_calculation": ["Our DFT code, B3LYP DFPT Γ-point phonons with their ground state (12 atoms, 32 k-points): 6.0 min on 16 vCPUs (AMD EPYC).", "Our DFT code, r²SCAN DFPT Γ-point phonons with their ground state, 2 runs (12 atoms): 14 s (32 k-points) and 37 s (75 k-points) on 16 vCPUs (Intel Xeon).", "Together these used 1.8 vCPU-hours."]}}